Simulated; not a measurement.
{"film": "Al3Ta", "face": "Al₃Ta(110)", "precursor": "Ta(CH3)3Cl2", "co_reactants": ["Al(N(CH3)2)3", "H2"], "about": "A calculated cycle of thermal atomic layer deposition (ALD), in growth on one face of the film itself, so it says nothing of nucleation on another material. Its values are calculated, and use a measurement only where they say so. The precursor and the process may never have been tried, and volatility wasn't calculated. * marks an adsorbed species, (g) a gas and (s) a solid. Formulas show which atoms are joined, and no multiple bonds.", "caveat": "In rev-vdW-DF2's tests of this slab with Cl, CO and an adatom, a finer k-mesh than the energies' moved an energy of adsorption by up to 0.01 eV (0.7%), a wider cell (where the site was the same) by 0.01 eV (0.6%), and more held layers by 0.04 eV (2.3%), where the percentages are of those energies' mean size.", "series": ["Thermal ALD on Al₃Ta(110) with Al(N(CH3)2)3 and then H2, in which the metal's precursor changes", "Thermal ALD on Al₃Ta(110) from Ta(CH3)3Cl2, in which the co-reactant changes", "Thermal ALD from Ta(CH3)3Cl2 and Al(N(CH3)2)3 and then H2, in which the film or its face changes"], "conditions": "Ta(CH3)3Cl2 at 10 Pa for 2 s, then Al(N(CH3)2)3 at 100 Pa for 10 s, then H2 at 100 Pa for 10 s, each followed by 5 s in vacuum. Single Al(N(CH3)2)3 units are in equilibrium with larger molecules, which are taken to land as such units with no barrier.", "method": {"slab": "The slab was cut from the crystal at rev-vdW-DF2's lattice (a = 3.846, c = 8.550 Å), and is 8.1 Å thick, with its lowest 57% of atoms held and Al outermost. In rev-vdW-DF2 it had the lowest surface energy of 23 endings of 9 low-index faces that aren't polar, each in its smallest cell, at chemical potentials midway between those of the film's equilibria with its two neighbouring solids.", "dft": "Plane-wave PAW DFT in our DFT code. Each adsorbed fragment and each step was calculated alone on a slab about 11 to 14 Å wide. Learned potentials proposed poses and paths, and rev-vdW-DF2 gave the structures and the adsorbates' harmonic vibrations. r²SCAN+rVV10, optB88-vdW and RPBE are single points on those. optB88-vdW is close kin to rev-vdW-DF2, so their agreement shows little. RPBE has no dispersion, and can leave a molecule unbound on those structures, which acts as a false barrier to its landing, so its kinetics means little for bulky precursors.", "network": "The steps were listed by rule: the loss of each ligand, the scissions of small fragments, chosen transfers of H and of ligands, and the ways to volatile products. A step outside that list may be faster. A metal complex or silane that any of our cycles doses is taken only in the pose in which it lands, even where a step makes it on the face. Some have a form that is lower by 0.2 to about 2 eV, so such a step can be far too slow. A larger ligand breaks down only by the one or two routes that a rough search with the learned potential PET-MAD found easiest, and takes H in one order. That choice matters: for one Ru precursor, adding other cycles' carbon fragments cut the growth 7 to 600 times, and the precursor's own deposition thousands of times. The co-reactant by itself runs on all this cycle's steps, which depend on the precursor's ligands, so its own deposit, and whether growth counts as self-limited, can differ greatly between cycles on one face.", "rates": "Harmonic transition-state theory, on the adsorbates' own modes less a saddle's lowest, with those under 50 cm⁻¹ raised to that, and ideal gases with their full entropy. There's no tunnelling, and equivalent paths count once. Diffusion and a molecule's landing in its adsorbed state are assumed to have no barrier. An atom joins or leaves a solid, with no barrier, as a bare adatom. On a flat face a lone one usually lies well above the solid, so the last ligand may leave more easily at a real step or island. A metal atom can also do so with one of the face's O, as at a kink, and in a further run with one halogen. Either can give etching, which may or may not be real. Where DFT's layers of a compound film's own elements, or of Al or Zn, gather into islands, atoms also pass straight between those and the solids, which can speed etching as well as growth, though a step's values are a lone adatom's. Other atoms first have to leave theirs.", "simulation": "Our own mean-field rate equations, with 15 sites a nm² and nothing fitted to measurements, ran from the clean face for up to 100 cycles. Residues can go on building up for thousands, so even a growth that isn't marked as still changing may later fall, or stop. By-products never return, one with a metal, Si or B but no C or H leaves no faster than its vapour pressure in that functional allows (where it isn't also a reactant, and the calculated solids and 100 Pa of O2 can make it up; RPBE's is often many powers of ten above the others', and can give false etching), and the face keeps its structure. In a cycle, residues stay on top and block the face, and a solid that their chemical potentials favour is only noted. The precursor was also run by itself, on the steps that all its cycles on this face share, and once more with its metal's carbides, nitrides, oxides and phosphides free to grow and one atomic layer of the film within reach. Any carbon of its own can also become graphite, with no barrier, in a third such run, and in no other. In those three its own O, and its N except on a nitride, are crowded as its other fragments are. No other solid has a surface of its own, so the model can miss the growth of an oxide that ends a real window. The cycles ended sooner only where they repeated exactly, or were very slow to integrate. Any others are marked as still changing if their deposit varied by over 5% plus 0.005 atoms a nm² in the last 30, unless they swing. A swing's mean can depend on the time steps. The metal and each calculated compound of the film's two elements can grow, with no barrier to nucleation or to mixing, though a bare metal atom reaches a compound only through its pure solid, and one atomic layer of the earlier film can react in each cycle, or in the whole of a reactant's run by itself. Many windows rest on that depth. Bare foreign adatoms that are under 1e-20 a site name no solid, unless the face also holds islands of them, or bare carbon chains.", "crowding": "A fragment's binding weakens as in DFT's layers of it, or of one with the same two or more atoms other than H, and steeply beyond the densest, which a small cell can make too sharp for a large ligand. Any other, and NH3, is raised by the layer's spreading pressure times its van der Waals footprint, and if it's volatile by at most its binding. Any attraction in DFT's layers is left out, unless single atoms gather into islands. A gas with a calculated vapour pressure counts as volatile above 1e-4 Pa, a sharp switch that can itself start or stop the growth. Only this cycle's own layers lend their curves, so another cycle on this face may crowd the same fragment differently. A molecule that may lie on top of the layer takes almost no room, so one that evaporates slowly can pile up past a layer. A metal complex's saddle is raised as its reactants are, and any other by the mean of its two sides. There are no hydrogen bonds between unlike species, so NH3 and H2O are hindered too much. In 5678 of our rev-vdW-DF2 calculations of a fragment or a saddle in a layer of another, made after this rule was chosen, the mean rise was 0.52 eV, and 0.80 eV by this rule, whose mean error was 0.50 eV (77% of the rises' mean size). 40% of those layers were of O, CO, Cl or F, and 75% on pure metals. A full layer can jam, since a step's products need their whole size in it, which can give a false lack of growth. Growth can be very sensitive to those sizes: making one residue 7% smaller cut one cycle's a hundredfold, and giving fragments that differ only in H their own sizes, in place of one, moved some onsets by over 200 K, in several functionals alike. The model also assumes that H crowds only H, that bare metal atoms crowd only each other, that a co-reactant's own O, N, halogen, Si, B, Al or Zn species crowd only each other (but for O beside a halide or oxide precursor), and that all the rest crowd each other. In DFT's layers those groups do crowd each other. The assumption stands in for a real layer's defects and for reactions on top of it, so the groups' amounts can add up to more than a real face holds. One further run has a single group. Where a layer was calculated in two cells, and its lone fragment binds more strongly in the wider one than in the narrower, that gain is left out, as is any smaller repulsion."}, "checks_against_measurements": ["This model missed our pass mark against published processes (70% of each outcome right, and temperatures within 50 K, better than guessing their median and 75% in order). So did an earlier version, whose cases guided its changes. It ran at its own doses, on flat faces, and is fitted to no case, but wasn't built blind to any. Growth counted, self-limited or not, at any temperature that the paper tried, unless one foreign solid stayed favoured. The figures are rev-vdW-DF2's. Its new cases are too few for a pass. Of 6 processes that grew the metal, it grew it in 3, but all of those are just old cases with one more dose. In 6 that grew an oxide or a nitride, it grew no metal, but nothing else either. For 7 precursors, its temperatures of decomposition were a mean 219 K from the published ones (42% of the absolute temperature; +162 K with its sign), or 120 K (23%; +40 K) if their carbon can become graphite, against 85 K for guessing their median. Many of the published ones are only upper bounds, and one is disputed. On the old cases, which are no test of the changes, it grew the metal in 19 of the 24 that did (RPBE in 4, and rev-vdW-DF2 in 2 if every adsorbate crowds every other), and wrongly in 3 of the 11 that didn't. It was off by 78 K (16%; +58 K) in 18 lowest reported temperatures of growth, against 47 K for guessing, and by 267 K (50%; +255 K) in 8 of decomposition, or 126 K (24%; +37 K) with graphite, against 86 K. Temperatures outside 50 to 650 °C count as those ends, and without graphite 9 of the 15 precursors didn't decompose below 650 °C. Most of the processes that grew the metal burn the ligands of Ru, Rh or Ir, and none confirms the model's growth from a chloride, or of a silicide or an aluminide.", "Against the tabulated enthalpies of 26 whole reactions of 12 precursors (halides, carbonyls and RuO₄), for each molecule of precursor, the mean absolute error was 1.57 eV (47% of the mean size) in rev-vdW-DF2, 1.59 (47%) in r²SCAN+rVV10, 1.94 (57%) in optB88-vdW and 1.76 (52%) in RPBE. Every one was too far uphill in every method, so the methods' spread doesn't show this error. VASP repeated three of them in all but RPBE, and was a further 0.05 to 0.36 eV uphill (2% to 13% of the error). In rev-vdW-DF2, 93 differences between them of over 0.3 eV (5.1 on average) were 15% off, and 95% had the right sign. So rev-vdW-DF2 missed our pass mark (0.5 eV and 15%). For 3 that burn two precursors' ligands, the mean absolute error was 5.53 eV (8.9% of the mean size) in rev-vdW-DF2, 4.46 (7.1%) in r²SCAN+rVV10, 5.67 (9.1%) in optB88-vdW and 4.88 (7.8%) in RPBE. So rev-vdW-DF2 missed our pass mark (the same).", "Against 15 barriers of small molecules on Ru, Rh, Ir and NiAl, derived from measurements (three are those of functionals that match molecular beams, one of them RPBE), the mean absolute error was 0.41 eV (46% of the mean size) in rev-vdW-DF2, 0.50 (55%) in r²SCAN+rVV10, 0.35 (39%) in optB88-vdW and 0.16 (18%) in RPBE. On average rev-vdW-DF2 put the 7 from the gas 0.56 eV (77%) too low, the 5 splittings on the surface 0.29 eV (31%) too low and the 3 recombinations 0.28 eV (22%) too high. In rev-vdW-DF2, 29 differences between them of over 0.2 eV (0.87 on average) were 58% off, and 86% had the right sign. So rev-vdW-DF2 missed our pass mark (0.2 eV and 25%, with differences under 50% off and 85% right in sign). RPBE met it. Trends between faces are barely tested. No measured case had a halogen, a precursor or a large ligand, or was on Mo or a silicide.", "Against 9 binding energies of H, O and small molecules on Ru, Rh and Ir, derived from measurements, the mean absolute error was 0.33 eV (29% of the mean size) in rev-vdW-DF2, 0.49 (43%) in r²SCAN+rVV10, 0.33 (29%) in optB88-vdW and 0.29 (25%) in RPBE. In rev-vdW-DF2, all of them were too strong. RPBE's error is mostly that of NH₃ and two alkanes, which it binds too weakly or not at all. In rev-vdW-DF2, 7 differences between them of over 0.2 eV (0.61 on average) were 25% off, and 100% had the right sign. So rev-vdW-DF2 missed our pass mark (0.2 eV and 25%, with differences under 50% off and 85% right in sign). Trends between faces are barely tested. No measured case had a halogen, a precursor or a large ligand, or was on Mo or a compound."], "this_network": {"fragments": 85, "steps": {"with a saddle": 138, "with no saddle on their lowest proposed path": 2, "with an estimated top": 4, "dropped, since a fragment of theirs falls apart by itself": 1}, "layers": 17}, "how_steps_are_given": "Each functional's list is the reaction energy and the barrier (electronic, in eV), and log10 of the rate constant per second at 200, 300 and 400 °C. All are for the bare face, and count from reactants that lie apart, so crowding changes them. A rate is the constant times each reactant's coverage, and a landing's is for one site at its dose's pressure. The bonds and the prefactor are rev-vdW-DF2's, and the prefactor goes with the electronic barrier at 300 °C. The lists of fastest steps rank only scissions, chosen transfers and desorption, and not additions or most other reverse steps, which may be faster.", "cycle": {"simulation": "rev-vdW-DF2's at 325 °C", "outcome": "self-limited growth, with solid AlN favoured", "its last cycle's balance for each Ta atom, to two figures, without traces but with side reactions, which an endless supply of gas can make huge": "610 [Al(N(CH3)2)3]2(g) + 36 Al(N(CH3)2)3(g) + Ta(CH3)3Cl2(g) → Al3Ta(s) + 0.096 Al(N(CH3)2)2(CH3)(g) + 0.098 Al(N(CH3)2)2Cl(g) + 1300 AlH(N(CH3)2)2(g) + 1.3 AlH2(N(CH3)2)(g) + 0.47 AlCl3(g) + 0.059 AlH2(CH3)(g) + 0.19 AlHCl2(g) + 6.3 HN(CH3)2(g) + 1300 CH3NCH2(g) + 1.8 C2H4(g) + 0.49 C2H2(g) + 2 HCN(g) + 2.9 H2(g) + 0.048 CH3(g) + 0.19 CH4(g)", "route": "One closed route along that cycle's net flows, for one unit of Al3Ta. Others run beside it, so its net reaction needn't be the balance. This route uses up Al3Ta in the dose of Ta(CH3)3Cl2, unlike the simulated dose as a whole, which gains it. On balance this route takes up no H2.", "net": {"reaction": "11/6 [Al(N(CH3)2)3]2(g) + Ta(CH3)3Cl2(g) → Al3Ta(s) + 2/3 AlCl3(g) + 11/2 HN(CH3)2(g) + 11/2 CH3NCH2(g) + 3/2 C2H4(g) + 3/2 H2(g)", "electronic energy, and free energy at 200, 300 and 400 °C with each gas at 1 bar, in eV": {"rev-vdW-DF2": [12.12, 2.34, 0.49, -1.34], "r²SCAN+rVV10": [13.3, 3.52, 1.67, -0.16], "optB88-vdW": [13.26, 3.47, 1.63, -0.21], "RPBE": [7.61, -2.18, -4.02, -5.86]}, "agreement": "The functionals disagree on the sign at 300 °C, where they differ by up to 5.69 eV, or 291% of its mean size.", "by_other_methods": {"about": "Enthalpy at 298 K, partly from measurement. The gases and the solid's free atoms are in each method, in Gaussians, with rev-vdW-DF2's vibrations. The atoms condense by their elements' measured enthalpies of sublimation (CRC Handbook, 2000), and a compound forms from its elements in rev-vdW-DF2. It has no spin–orbit coupling, whose lowering of a heavy atom would put deposition further downhill. No rate or simulation uses it. Against the tabulated enthalpies of 12 reductions of gaseous halides and oxides by H₂, the mean absolute error was 0.46 eV (20% of the mean size) in ωB97M-V, 0.55 (23%) in ωB97M(2) and 0.35 (15%) in CCSD(T). So ωB97M-V missed our pass mark (0.5 eV and 15%). On the 26 reactions by which the slabs' methods were checked, the mean absolute error was 0.72 eV (21% of the mean size) in ωB97M-V, 0.85 (25%) in ωB97M(2) and 0.32 (9.4%) in CCSD(T). On the 3 that burn ligands, the mean absolute error was 1.68 eV (2.7% of the mean size) in ωB97M-V, 1.68 (2.7%) in ωB97M(2) and 0.32 (2.1%) in CCSD(T) (on the 1 that gave a value). No scored case had Rh or Ir.", "enthalpy_at_25_°C_eV": {"ωB97M-V": 12.34, "ωB97M(2)": 12.47}}}, "doses": [{"dose": "Ta(CH3)3Cl2", "sum": "7/15 Al3Ta(s) + Ta(CH3)3Cl2(g) → 11/15 Ta2Al(s) + 2/3 AlCl3(g) + 3/2 C2H4(g) + 3/2 H2(g)", "steps": [{"step": "Ta(CH3)3Cl2(g) → Ta(CH3)3Cl2*", "rev-vdW-DF2": [-0.57, 0.0, 3.7, 3.6, 3.6], "r²SCAN+rVV10": [-0.56, 0.0, 3.7, 3.6, 3.6], "optB88-vdW": [-0.66, 0.0, 3.7, 3.6, 3.6], "RPBE": [0.19, 0.19, -2.6, -2.1, -1.6]}, {"step": "Ta(CH3)3Cl2* → Ta(CH3)3Cl* + Cl*", "rev-vdW-DF2": [-1.81, 0.26, 9.2, 9.7, 10.0], "r²SCAN+rVV10": [-1.84, 0.36, 8.2, 8.8, 9.3], "optB88-vdW": [-1.64, 0.23, 9.5, 9.9, 10.2], "RPBE": [-1.04, 0.6, 5.6, 6.7, 7.4], "bonds_at_the_saddle": "Ta–Cl 3.30 Å", "log10_prefactor": 12.0}, {"step": "Ta(CH3)3Cl* → Ta(CH3)2Cl* + CH3*", "rev-vdW-DF2": [0.2, 0.64, 7.2, 8.3, 9.2], "r²SCAN+rVV10": [0.29, 0.72, 6.3, 7.7, 8.6], "optB88-vdW": [0.14, 0.57, 7.9, 8.9, 9.7], "RPBE": [-0.01, 0.52, 8.4, 9.4, 10.1], "bonds_at_the_saddle": "Ta–C 3.41 Å", "log10_prefactor": 14.0}, {"step": "Ta(CH3)2Cl* → Ta(CH3)2* + Cl*", "rev-vdW-DF2": [0.26, 0.52, 7.8, 8.8, 9.4], "r²SCAN+rVV10": [0.37, 0.58, 7.3, 8.3, 9.0], "optB88-vdW": [0.2, 0.51, 8.0, 8.9, 9.6], "RPBE": [-0.02, 0.41, 9.0, 9.8, 10.3], "bonds_at_the_saddle": "Ta–Cl 4.07 Å", "log10_prefactor": 13.4}, {"step": "Ta(CH3)2* → Ta(CH2)(CH3)* + H*", "rev-vdW-DF2": [0.33, 0.59, 7.1, 8.0, 8.6], "r²SCAN+rVV10": [0.3, 0.59, 7.1, 8.0, 8.6], "optB88-vdW": [0.34, 0.65, 6.4, 7.4, 8.2], "RPBE": [0.49, 0.72, 5.7, 6.9, 7.7], "bonds_at_the_saddle": "C–H 1.54 Å", "log10_prefactor": 13.2}, {"step": "Ta(CH2)(CH3)* → Ta(CH3)* + CH2*", "rev-vdW-DF2": [0.78, 1.08, 1.4, 3.5, 4.9], "r²SCAN+rVV10": [0.97, 1.14, 0.8, 2.9, 4.4], "optB88-vdW": [0.7, 1.01, 2.1, 4.0, 5.4], "RPBE": [0.7, 0.9, 3.3, 5.0, 6.2], "bonds_at_the_saddle": "Ta–C 3.08 Å", "log10_prefactor": 12.9}, {"step": "CH2* → CH* + H*", "times": "3", "rev-vdW-DF2": [0.64, 0.91, 4.9, 6.4, 7.4], "r²SCAN+rVV10": [0.69, 0.93, 4.8, 6.3, 7.4], "optB88-vdW": [0.64, 0.97, 4.3, 5.9, 7.0], "RPBE": [0.8, 1.09, 3.0, 4.8, 6.1], "bonds_at_the_saddle": "C–H 1.81 Å", "log10_prefactor": 14.4}, {"step": "2 CH* → C2H2*", "times": "3/2", "rev-vdW-DF2": [-0.13, 0.72, 5.7, 7.0, 7.9], "r²SCAN+rVV10": [-0.2, 0.7, 5.9, 7.2, 8.1], "optB88-vdW": [-0.04, 0.8, 4.8, 6.3, 7.3], "RPBE": [-0.25, 0.72, 5.7, 7.0, 8.0], "bonds_at_the_saddle": "C–C 2.04 Å", "log10_prefactor": 13.3}, {"step": "C2H2* + H* → CH2CH*", "times": "3/2", "rev-vdW-DF2": [-0.57, 0.4, 8.8, 9.6, 10.1], "r²SCAN+rVV10": [-0.63, 0.39, 8.9, 9.6, 10.1], "optB88-vdW": [-0.59, 0.47, 8.1, 9.0, 9.6], "RPBE": [-0.79, 0.44, 8.3, 9.2, 9.7], "bonds_at_the_saddle": "C–H 1.62 Å", "log10_prefactor": 13.1}, {"step": "CH2CH* + H* → C2H4*", "times": "3/2", "rev-vdW-DF2": [-0.54, 0.43, 8.1, 8.9, 9.4], "r²SCAN+rVV10": [-0.49, 0.44, 8.0, 8.8, 9.3], "optB88-vdW": [-0.56, 0.48, 7.5, 8.4, 9.0], "RPBE": [-0.6, 0.54, 6.9, 7.9, 8.6], "bonds_at_the_saddle": "C–H 1.53 Å", "log10_prefactor": 12.6}, {"step": "C2H4* → C2H4(g)", "times": "3/2", "rev-vdW-DF2": [0.63, 0.63, 10.1, 11.2, 11.9], "r²SCAN+rVV10": [0.6, 0.6, 10.4, 11.4, 12.1], "optB88-vdW": [0.68, 0.68, 9.6, 10.7, 11.5], "RPBE": [0.16, 0.16, 13.0, 13.1, 13.1], "log10_prefactor": 16.7}, {"step": "CH3* → CH2* + H*", "times": "2", "rev-vdW-DF2": [0.58, 1.52, -2.6, 0.0, 1.8], "r²SCAN+rVV10": [1.48, -2.1, 0.3, 2.1], "optB88-vdW": [0.56, 1.65, -4.0, -1.2, 0.8], "RPBE": [0.72, 1.81, -5.6, -2.6, -0.4], "bonds_at_the_saddle": "C–H 1.67 Å", "log10_prefactor": 13.3}, {"step": "2 H* → H2*", "times": "3/2", "rev-vdW-DF2": [-0.18, 0.82, 4.8, 6.3, 7.4], "r²SCAN+rVV10": [-0.15, 0.85, 4.4, 6.0, 7.1], "optB88-vdW": [-0.17, 0.86, 4.4, 5.9, 7.1], "RPBE": [-0.28, 0.8, 5.0, 6.5, 7.5], "bonds_at_the_saddle": "H–H 1.22 Å", "log10_prefactor": 13.5}, {"step": "H2* → H2(g)", "times": "3/2", "rev-vdW-DF2": [0.06, 0.06, 11.6, 11.5, 11.5], "r²SCAN+rVV10": [0.05, 0.05, 11.6, 11.5, 11.5], "optB88-vdW": [0.07, 0.07, 11.5, 11.4, 11.4], "RPBE": [-0.01, 0.0, 12.3, 12.1, 12.0], "log10_prefactor": 12.0}, {"step": "Ta(CH3)* + Cl* → Ta(CH3)Cl*", "rev-vdW-DF2": [-0.67, 0.13, 11.1, 11.4, 11.6], "r²SCAN+rVV10": [-0.76, 0.13, 11.2, 11.4, 11.6], "optB88-vdW": [-0.66, 0.12, 11.3, 11.5, 11.7], "RPBE": [-0.65, 0.13, 11.2, 11.4, 11.6], "bonds_at_the_saddle": "Ta–Cl 3.79 Å", "log10_prefactor": 12.5}, {"step": "Ta(CH3)Cl* + Cl* → Ta(CH3)Cl2*", "rev-vdW-DF2": [-0.23, 0.28, 9.2, 9.7, 10.1], "r²SCAN+rVV10": [-0.33, 0.25, 9.5, 10.0, 10.3], "optB88-vdW": [-0.18, 0.3, 9.0, 9.6, 10.0], "RPBE": [0.02, 0.41, 7.8, 8.6, 9.1], "bonds_at_the_saddle": "Ta–Cl 4.10 Å", "log10_prefactor": 12.2}, {"step": "Ta(CH3)Cl2* → TaCl2* + CH3*", "rev-vdW-DF2": [0.19, 7.0, 8.2, 9.0], "r²SCAN+rVV10": [0.34, 0.68, 6.3, 7.6, 8.5], "optB88-vdW": [0.12, 0.59, 7.4, 8.5, 9.2], "RPBE": [-0.09, 0.47, 8.6, 9.5, 10.1], "bonds_at_the_saddle": "Ta–C 3.99 Å", "log10_prefactor": 13.6}, {"step": "TaCl2* → TaCl* + Cl*", "rev-vdW-DF2": [0.41, 0.68, 5.2, 6.4, 7.3], "r²SCAN+rVV10": [0.37, 0.75, 4.4, 5.8, 6.8], "optB88-vdW": [0.38, 0.64, 5.5, 6.7, 7.5], "RPBE": [0.24, 0.65, 5.5, 6.7, 7.5], "bonds_at_the_saddle": "Ta–Cl 3.67 Å", "log10_prefactor": 12.4}, {"step": "TaCl* → Ta* + Cl*", "rev-vdW-DF2": [0.77, 0.92, 2.5, 4.3, 5.5], "r²SCAN+rVV10": [1.04, 1.19, -0.3, 1.9, 3.5], "optB88-vdW": [0.77, 0.91, 2.7, 4.4, 5.6], "RPBE": [0.9, 1.05, 1.2, 3.1, 4.5], "bonds_at_the_saddle": "Ta–Cl 4.01 Å", "log10_prefactor": 12.4}, {"step": "Ta* → Ta(s)", "reaction_energy_eV": {"rev-vdW-DF2": -2.2, "r²SCAN+rVV10": -2.41, "optB88-vdW": -2.14, "RPBE": -2.03}}, {"step": "2/5 Al3Ta(s) → 1/5 Ta2Al(s) + Al*", "times": "7/6", "reaction_energy_eV": {"rev-vdW-DF2": 0.61, "r²SCAN+rVV10": 0.75, "optB88-vdW": 0.59, "RPBE": 0.6}}, {"step": "2 Ta(s) + Al* → Ta2Al(s)", "times": "1/2", "reaction_energy_eV": {"rev-vdW-DF2": -0.96, "r²SCAN+rVV10": -1.23, "optB88-vdW": -0.92, "RPBE": -1.01}}, {"step": "Al* + Cl* → AlCl*", "times": "2/3", "rev-vdW-DF2": [0.28, 0.43, 8.1, 8.9, 9.4], "r²SCAN+rVV10": [0.22, 0.46, 7.7, 8.6, 9.2], "optB88-vdW": [0.26, 0.42, 8.1, 8.9, 9.5], "RPBE": [0.26, 0.37, 8.6, 9.3, 9.8], "bonds_at_the_saddle": "Al–Cl 2.26 Å", "log10_prefactor": 12.6}, {"step": "AlCl* + Cl* → AlCl2*", "times": "2/3", "rev-vdW-DF2": [-0.51, 0.0, 12.8, 12.7, 12.7], "r²SCAN+rVV10": [-0.61, 0.0, 13.0, 13.0, 13.0], "optB88-vdW": [-0.49, 0.0, 12.6, 12.6, 12.6], "RPBE": [-0.45, 0.02, 12.3, 12.4, 12.4], "bonds_at_the_saddle": "Al–Cl 3.12 Å", "log10_prefactor": 12.7}, {"step": "AlCl2* + Cl* → AlCl3*", "times": "2/3", "rev-vdW-DF2": [-0.48, 0.06, 11.8, 11.9, 12.0], "r²SCAN+rVV10": [-0.56, 0.07, 11.7, 11.8, 11.9], "optB88-vdW": [-0.5, 0.04, 12.0, 12.1, 12.2], "RPBE": [-0.39, 0.05, 11.9, 12.0, 12.1], "bonds_at_the_saddle": "Al–Cl 5.23 Å", "log10_prefactor": 12.4}, {"step": "AlCl3* → AlCl3(g)", "times": "2/3", "rev-vdW-DF2": [2.32, 2.32, -7.3, -3.2, -0.4], "r²SCAN+rVV10": [2.44, 2.44, -8.6, -4.3, -1.3], "optB88-vdW": [2.3, 2.3, -7.2, -3.1, -0.3], "RPBE": [1.45, 1.45, 1.9, 4.4, 6.1], "log10_prefactor": 17.1}]}, {"dose": "Al(N(CH3)2)3", "sum": "11/15 Ta2Al(s) + 11/6 [Al(N(CH3)2)3]2(g) → 22/15 Al3Ta(s) + 11/2 HN(CH3)2(g) + 11/2 CH3NCH2(g)", "steps": [{"step": "[Al(N(CH3)2)3]2(g) → 2 Al(N(CH3)2)3*", "times": "11/6", "rev-vdW-DF2": [-4.02, 0.0, 4.7, 4.6, 4.3], "r²SCAN+rVV10": [-4.21, 0.0, 4.7, 4.6, 4.5], "optB88-vdW": [-3.94, 0.0, 4.7, 4.6, 4.5], "RPBE": [-1.47, 0.0, -0.3, -1.7, -2.7]}, {"step": "Al(N(CH3)2)3* → Al(N(CH3)2)2* + N(CH3)2*", "times": "11/3", "rev-vdW-DF2": [-0.07, 0.74, 4.8, 6.2, 7.1], "r²SCAN+rVV10": [-0.01, 0.8, 4.2, 5.6, 6.7], "optB88-vdW": [-0.01, 0.77, 4.4, 5.8, 6.8], "RPBE": [-0.27, 0.76, 4.5, 6.0, 6.9], "bonds_at_the_saddle": "Al–N 2.97 Å", "log10_prefactor": 12.6}, {"step": "Al(N(CH3)2)2* → Al(N(CH3)2)* + N(CH3)2*", "times": "11/3", "rev-vdW-DF2": [0.5, 1.03, 2.6, 4.4, 5.8], "r²SCAN+rVV10": [0.61, 1.17, 1.1, 3.2, 4.7], "optB88-vdW": [0.5, 1.02, 2.7, 4.5, 5.9], "RPBE": [0.5, 1.03, 2.5, 4.4, 5.7], "bonds_at_the_saddle": "Al–N 3.03 Å", "log10_prefactor": 13.5}, {"step": "Al(N(CH3)2)* → Al* + N(CH3)2*", "times": "11/3", "rev-vdW-DF2": [-0.36, 0.37, 10.2, 10.8, 11.3], "r²SCAN+rVV10": [-0.33, 0.49, 8.8, 9.7, 10.3], "optB88-vdW": [-0.36, 0.35, 10.3, 11.0, 11.4], "RPBE": [-0.41, 0.26, 11.2, 11.7, 12.0], "bonds_at_the_saddle": "Al–N 2.88 Å", "log10_prefactor": 14.0}, {"step": "N(CH3)2* → CH3NCH2* + H*", "times": "11/2", "rev-vdW-DF2": [0.98, 1.4, 0.0, 2.3, 4.0], "r²SCAN+rVV10": [1.06, 1.51, -1.3, 1.3, 3.1], "optB88-vdW": [0.98, 1.36, 0.3, 2.6, 4.2], "RPBE": [1.18, 1.33, 0.6, 2.9, 4.5], "bonds_at_the_saddle": "C–H 1.99 Å", "log10_prefactor": 14.6}, {"step": "N(CH3)2* + H* → HN(CH3)2*", "times": "11/2", "rev-vdW-DF2": [0.03, 1.18, 1.9, 4.0, 5.5], "r²SCAN+rVV10": [-0.05, 1.21, 1.6, 3.7, 5.3], "optB88-vdW": [0.09, 1.26, 1.0, 3.3, 4.9], "RPBE": [-0.12, 1.14, 2.2, 4.3, 5.7], "bonds_at_the_saddle": "N–H 1.56 Å", "log10_prefactor": 14.3}, {"step": "HN(CH3)2* → HN(CH3)2(g)", "times": "11/2", "rev-vdW-DF2": [1.19, 1.19, 5.1, 7.1, 8.4], "r²SCAN+rVV10": [1.28, 1.28, 4.1, 6.2, 7.7], "optB88-vdW": [1.22, 1.22, 4.8, 6.8, 8.2], "RPBE": [0.54, 0.54, 12.0, 12.7, 13.1], "log10_prefactor": 17.5}, {"step": "CH3NCH2* → CH3NCH2(g)", "times": "11/2", "rev-vdW-DF2": [1.58, 1.58, 1.8, 4.6, 6.5], "r²SCAN+rVV10": [1.65, 1.65, 1.0, 4.0, 6.0], "optB88-vdW": [1.6, 1.6, 1.6, 4.4, 6.4], "RPBE": [0.66, 0.66, 11.6, 12.7, 13.1], "log10_prefactor": 18.5}, {"step": "1/5 Ta2Al(s) + Al* → 2/5 Al3Ta(s)", "times": "11/3", "reaction_energy_eV": {"rev-vdW-DF2": -0.61, "r²SCAN+rVV10": -0.75, "optB88-vdW": -0.59, "RPBE": -0.6}}]}]}, "competing_reactions": {"fastest_steps_of_each_reactant_and_ligand": {"Ta(CH3)3Cl2*": [{"step": "Al(N(CH3)2)2* + Ta(CH3)3Cl2* → Al(N(CH3)2)2Cl* + Ta(CH3)3Cl*", "rev-vdW-DF2": [-2.46, 0.0, 13.0, 13.1, 13.1], "r²SCAN+rVV10": [-2.59, 0.0, 13.0, 13.1, 13.1], "optB88-vdW": [-2.33, 0.0, 13.0, 13.1, 12.8], "RPBE": [-1.47, 0.3, 5.7, 6.3, 6.7], "bonds_at_the_saddle": "Ta–Cl 3.17 Å, Al–Cl 3.75 Å", "log10_prefactor": 13.1}, {"step": "Ta(CH3)3Cl2* → Ta(CH3)3Cl2(g)", "rev-vdW-DF2": [0.57, 0.57, 11.2, 12.1, 12.7], "r²SCAN+rVV10": [0.56, 0.56, 11.2, 12.1, 12.7], "optB88-vdW": [0.66, 0.66, 10.2, 11.2, 12.0], "RPBE": [-0.19, 0.0, 13.0, 13.1, 13.1], "log10_prefactor": 17.1}, {"step": "Ta(CH3)3Cl2* + Al* → Ta(CH3)3Cl* + AlCl*", "note": "Its top isn't a converged saddle, but is held where a learned potential's was.", "rev-vdW-DF2": [-1.54, 0.12, 9.7, 9.9, 10.1], "r²SCAN+rVV10": [-1.62, 0.18, 9.0, 9.3, 9.6], "optB88-vdW": [-1.38, 0.09, 9.9, 10.1, 10.2], "RPBE": [-0.78, 0.44, 6.3, 7.1, 7.7], "log10_prefactor": 10.9}], "Al(N(CH3)2)3*": [{"step": "Al(N(CH3)2)3* → Al(N(CH3)2)2* + N(CH3)2*", "values": "as above"}, {"step": "Al(N(CH3)2)3* + Ta(CH3)3Cl2* → Al(N(CH3)2)3Cl* + Ta(CH3)3Cl*", "rev-vdW-DF2": [-1.53, 0.41, 4.9, 5.8, 6.3], "r²SCAN+rVV10": [-1.54, 0.44, 4.6, 5.5, 6.1], "optB88-vdW": [-1.42, 0.46, 4.4, 5.3, 6.0], "RPBE": [-0.52, 1.56, -7.3, -4.3, -2.2], "bonds_at_the_saddle": "Ta–Cl 3.24 Å, Al–Cl 2.86 Å", "log10_prefactor": 9.4}, {"step": "Al(N(CH3)2)3* → Al(N(CH3)2)3(g)", "rev-vdW-DF2": [2.96, 2.96, -10.9, -5.6, -1.8], "r²SCAN+rVV10": [3.16, 3.16, -13.1, -7.4, -3.4], "optB88-vdW": [2.99, 2.99, -11.2, -5.8, -2.1], "RPBE": [1.16, 1.16, 8.2, 10.2, 11.6], "log10_prefactor": 20.4}], "H2*": [{"step": "H2* → H2(g)", "values": "as above"}, {"step": "H2* → 2 H*", "rev-vdW-DF2": [0.18, 1.0, 0.3, 1.9, 3.0], "r²SCAN+rVV10": [0.15, 1.01, 0.1, 1.8, 3.0], "optB88-vdW": [0.17, 1.03, -0.1, 1.6, 2.8], "RPBE": [0.28, 1.08, -0.6, 1.2, 2.5], "bonds_at_the_saddle": "H–H 1.22 Å", "log10_prefactor": 10.7}, {"step": "H2* + Cl* → HCl* + H*", "rev-vdW-DF2": [1.46, 1.46, -4.3, -1.8, 0.0], "r²SCAN+rVV10": [1.48, 1.48, -4.7, -2.1, -0.3], "optB88-vdW": [1.51, 1.51, -4.9, -2.3, -0.4], "RPBE": [1.42, 1.46, -4.6, -2.0, -0.2], "bonds_at_the_saddle": "H–H 1.50 Å, H–Cl 1.35 Å", "log10_prefactor": 11.0}], "CH3*": [{"step": "CH3* → CH2* + H*", "values": "as above"}, {"step": "CH3* → CH3(g)", "rev-vdW-DF2": [2.13, 2.13, -6.2, -2.5, 0.1], "r²SCAN+rVV10": [1.94, 1.94, -4.2, -0.8, 1.5], "optB88-vdW": [2.14, 2.14, -6.3, -2.6, 0.0], "RPBE": [1.8, 1.8, -2.7, 0.4, 2.6], "log10_prefactor": 16.2}], "N(CH3)2*": [{"step": "N(CH3)2* → CH3NCH2* + H*", "values": "as above"}]}, "the_precursor_alone": {"about": "One dose and purge of the precursor on the clean face at 400 °C, in rev-vdW-DF2's simulation.", "gases_given_off_less_taken_up_per_nm2": {"H2(g)": 13, "C2H4(g)": 13, "Ta(CH3)3Cl2(g)": -11, "AlCl3(g)": 5.7, "CH3(g)": 2.6, "CH4(g)": 1.9, "HCl(g)": 1.8}, "left_on_each_nm2": {"Cl*": 1.6, "AlCl3*": 0.083}, "one_of_its_routes": "7/15 Al3Ta(s) + Ta(CH3)3Cl2(g) → 11/15 Ta2Al(s) + 2/3 AlCl3(g) + 3 CH3(g)", "steps": [{"step": "Ta(CH3)3Cl2(g) → Ta(CH3)3Cl2*", "values": "as above"}, {"step": "Ta(CH3)3Cl2* → Ta(CH3)3Cl* + Cl*", "values": "as above"}, {"step": "Ta(CH3)3Cl* → Ta(CH3)2Cl* + CH3*", "values": "as above"}, {"step": "Ta(CH3)2Cl* → Ta(CH3)Cl* + CH3*", "rev-vdW-DF2": [0.11, 0.57, 7.6, 8.7, 9.4], "r²SCAN+rVV10": [0.26, 0.63, 7.0, 8.2, 9.0], "optB88-vdW": [0.03, 0.52, 8.1, 9.1, 9.8], "RPBE": [-0.2, 0.39, 9.5, 10.2, 10.8], "bonds_at_the_saddle": "Ta–C 3.98 Å", "log10_prefactor": 13.7}, {"step": "CH3* → CH3(g)", "times": "3", "values": "as above"}, {"step": "Ta(CH3)Cl* + Cl* → Ta(CH3)Cl2*", "values": "as above"}, {"step": "Ta(CH3)Cl2* → TaCl2* + CH3*", "values": "as above"}, {"step": "TaCl2* → TaCl* + Cl*", "values": "as above"}, {"step": "TaCl* → Ta* + Cl*", "values": "as above"}, {"step": "Ta* → Ta(s)", "values": "as above"}, {"step": "2/5 Al3Ta(s) → 1/5 Ta2Al(s) + Al*", "times": "7/6", "values": "as above"}, {"step": "2 Ta(s) + Al* → Ta2Al(s)", "times": "1/2", "values": "as above"}, {"step": "Al* + Cl* → AlCl*", "times": "2/3", "values": "as above"}, {"step": "AlCl* + Cl* → AlCl2*", "times": "2/3", "values": "as above"}, {"step": "AlCl2* + Cl* → AlCl3*", "times": "2/3", "values": "as above"}, {"step": "AlCl3* → AlCl3(g)", "times": "2/3", "values": "as above"}]}, "by_thermodynamics": {"about": "Each reactant's most favourable overall reaction by itself or with the film, whatever its rate, among the calculated solids and this network's gases, by rev-vdW-DF2's free energy at 300 °C.", "Ta(CH3)3Cl2": {"reaction": "10/13 Al3Ta(s) + Ta(CH3)3Cl2(g) → 0.4103 Al4C3(s) + 2/3 AlCl3(s) + 23/13 TaC(s) + 9/2 H2(g)", "electronic energy, and free energy at 200, 300 and 400 °C with each gas at 1 bar, in eV": {"rev-vdW-DF2": [-2.66, -4.83, -5.11, -5.41], "r²SCAN+rVV10": [-2.38, -4.56, -4.84, -5.14], "optB88-vdW": [-2.87, -5.04, -5.33, -5.62], "RPBE": [-0.5, -2.67, -2.96, -3.25]}, "agreement": "The functionals agree on the sign at 300 °C, where they differ by up to 2.37 eV, or 52% of its mean size."}, "Al(N(CH3)2)3": {"reaction": "60/13 Al3Ta(s) + [Al(N(CH3)2)3]2(g) → 32/13 Al4C3(s) + 6 AlN(s) + 60/13 TaC(s) + 18 H2(g)", "electronic energy, and free energy at 200, 300 and 400 °C with each gas at 1 bar, in eV": {"rev-vdW-DF2": [-13.17, -26.23, -28.09, -29.99], "r²SCAN+rVV10": [-13.32, -26.38, -28.23, -30.14], "optB88-vdW": [-15.32, -28.39, -30.24, -32.14], "RPBE": [-7.27, -20.33, -22.18, -24.09]}, "agreement": "The functionals agree on the sign at 300 °C, where they differ by up to 8.06 eV, or 30% of its mean size."}, "H2": "none"}, "decomposition_in_the_gas": {"method": "Single points in Gaussian bases in our DFT code, on PBE0-D3(BJ) structures, for the single steps that a search with the learned potential OrbMol-v2 found likeliest. Saddles have transition-state theory's rates, and bonds that break without one a ceiling, from rejoining at every collision. The rates are for 10 Pa of the vapour in 100 Pa of N2, and are forward ones alone, so less is lost where the products rejoin. Surfaces, chains and routes of several steps aren't counted, and can be far faster. Against 5 measured rates of silanes' and aluminium alkyls' eliminations at high pressure, the rates were off by a mean factor of 18.1 in ωB97M-V, 19.8 in PBE0-D3(BJ) and 86.0 in r²SCAN-D4. As free-energy barriers, in ωB97M-V, 8 differences between them of over 0.2 eV (0.68 on average) were 29% off, and 100% had the right sign. So ωB97M-V missed our pass mark (tenfold, with differences under 50% off and 85% right in sign). No transition metal's rate was checked, nor the slowing at low pressure. These rates aren't in the simulation.", "Ta(CH3)3Cl2": {"fastest_at_400_°C": "Ta(CH3)3Cl2 → Ta(CH2)(CH3)Cl2 + CH4", "doubts": ["The total lacks Ta(CH3)3Cl2 → Ta(CH3)Cl2 + C2H6, which has no rate but may be faster."], "log10 of the calculated channels' forward rate per second at 200, 300 and 400 °C": {"ωB97M-V": [-5.2, -1.8, 0.7], "PBE0-D3(BJ)": [-3.7, -0.6, 1.6], "r²SCAN-D4": [-3.6, -0.5, 1.7], "ωB97M(2)": [-4.0, -0.9, 1.4], "CCSD(T)": [-3.5, -0.4, 1.7]}}, "Al(N(CH3)2)3": {"fastest_at_400_°C": "Al(N(CH3)2)3 → AlH(N(CH3)2)2 + CH3NCH2", "doubts": ["These are the rates of the route through single Al(N(CH3)2)3 alone, and neither the vapour's rate nor a ceiling on it: at 300 °C it's mostly oligomers, which may decompose far faster by themselves.", "Some of these results are doubtful; see the notes after them."], "log10 of the calculated channels' forward rate per second at 200, 300 and 400 °C": {"ωB97M-V": [-10.5, -5.0, -1.2], "PBE0-D3(BJ)": [-9.6, -4.3, -0.5], "r²SCAN-D4": [-8.3, -3.2, 0.4], "ωB97M(2)": [-10.5, -5.0, -1.2], "CCSD(T)": [-10.8, -5.3, -1.4]}, "notes_on_the_results": {"doubts": ["The splitting of Al2(N(CH3)2)6 isn't counted as decomposition. In ωB97M-V, under 0.1% of the formula units in 10 Pa are single Al(N(CH3)2)3 at 100 °C, and 16.8% at 400 °C. The total lacks their reactions with each other, and the oligomers' own channels."]}}, "H2": {"fastest_at_400_°C": "H2 → 2 H", "log10 of a ceiling on the calculated channels' forward rate per second at 200, 300 and 400 °C": {"ωB97M-V": [-39.8, -31.6, -25.8], "PBE0-D3(BJ)": [-38.0, -30.1, -24.5], "r²SCAN-D4": [-39.4, -31.3, -25.6], "ωB97M(2)": [-39.8, -31.6, -25.8], "CCSD(T)": [-40.2, -31.9, -26.1]}}}}, "simulated_growth": {"about": "Simulated every 25 °C. Growth is the metal's atoms a nm² in the last cycle, and counts from 0.15. It's unlimited, as in chemical vapour deposition, if it's over 30 or if a dose of the precursor by itself still deposits over a quarter as much after 200 to 1,900 s of it, on the shared steps, which lack any traps or routes that this cycle's add. That deposit may then still be changing, by tenfold or more. What one reactant deposits otherwise is named at about that share, and etching is a net loss of the metal. Such rates assume an endless supply of gas. Self-limited growth needn't be saturated, since the cycle may clear the residues that stop a reactant by itself. A window is where growth is self-limited, the metal's share of the deposit is within 9 at.% of the film's, the precursor doesn't go on depositing with its residues, and no foreign solid is named. One is named only if it's favoured at the end of every dose (in unlimited growth, of the precursor's), among the elements and the incomplete set of compounds, nearly all binary, that were calculated. The face also has to hold over one atom a nm² of each of its foreign elements, even if only in whole ligands, so a solid may be favoured within a window too. Of several, the one that gains most for each of its atoms is named, though another may be more stable. Where the cycles swing, and no solid passes that test in all of them, one that passes it in over half of them is named. Wherever growth passed those tests as self-limited, up to five cycles were also run with the precursor's dose 100 times as long, and likewise with that of any co-reactant with Al or Zn. The precursor's part of a deposit is its metal, and that co-reactant's is all the rest. Unless that part was then under 4.5 atoms a nm², or under 7.5 times the usual growth, whole runs followed with the dose 10 and 100 times as long, and one that swings gives its mean. A rise from one length to the next is steep if each usual dose's length adds over 0.15 atoms a nm², and over a quarter of the usual growth. Growth doesn't count as self-limited where that part passes 45 atoms a nm² (80 for the precursor on a metal, with a co-reactant of Si or B, or with one of Al or Zn where the precursor alone deposits under 0.15) with or after a steep rise, even if it then levels off. Where the hundredfold dose gave under 45, but over 13.5 and over 22.5 times the usual growth, a dose 1,000 times as long was run too, which counts only if its own rise is steep. All those runs start from the clean face, which a longer dose can poison sooner, so a rise can be missed. The amounts are given up to 400 °C, and not for the further runs. All four functionals put every checked deposition from a halide, a carbonyl or RuO4 too far uphill, by about half of its enthalpy's mean size, so a lack of growth, or etching, may be false even where they agree.", "doubt": "Any metal from the precursor by itself grows at this compound face's rates, though it would soon cover the face, so such growth may be false. The precursor's carbon has no sink in the model's main runs, so any that stays shuts the face, and limits the growth by assumption. A lack of deposition by the precursor alone, or a window's upper end, is therefore no sign that it's stable. In the other limit, if its carbon can also become graphite with no barrier, which may be too easy, the precursor alone first goes on depositing at 350 °C in rev-vdW-DF2. Only bare C atoms and chains become graphite, so any other fragments can jam the face, and delay that by over 100 K. No calculated solid limits how fast AlHCl2 can leave, so that volatility is assumed. Near or below the simulated amounts of N*, DFT's layers rebuild the face or react, so their saturation is unsure, and a real face may go on reacting.", "rev-vdW-DF2": {"outcomes": {"50 °C": "no growth of Al3Ta", "75 °C": "no growth of Al3Ta, with solid AlN favoured", "100 to 200 °C": "no growth of Al3Ta, with solid TaC favoured", "225 °C": "no growth of Al3Ta, with solid AlN favoured", "250 °C": "self-limited growth, off the film's composition, with solid AlN favoured", "275 to 375 °C": "self-limited growth, with solid AlN favoured", "400 °C": "the cycles deposit an excess of the co-reactant's metal, with solid AlN favoured; the co-reactant by itself, from the clean face, goes on depositing its own metal", "425 °C": "the cycles deposit an excess of the co-reactant's metal, off the film's composition, with solid AlN favoured; a dose converts or removes nearly all of the main solid within reach, so the amounts may depend on that assumed depth; the co-reactant by itself, from the clean face, goes on depositing its own metal", "450 to 475 °C": "the cycles deposit an excess of the co-reactant's metal, off the film's composition; a dose converts or removes nearly all of the main solid within reach, so the amounts may depend on that assumed depth; the co-reactant by itself, from the clean face, goes on depositing its own metal", "500 to 600 °C": "unlimited growth, off the film's composition; a dose converts or removes nearly all of the main solid within reach, so the amounts may depend on that assumed depth; the co-reactant by itself, from the clean face, goes on depositing its own metal", "625 to 650 °C": "unlimited growth, off the film's composition; a dose converts or removes nearly all of the main solid within reach, so the amounts may depend on that assumed depth; the co-reactant by itself, from the clean face, goes on depositing its own metal; the precursor by itself deposits more if its residues can form TaC"}, "°C": [100, 150, 200, 250, 300, 350, 400], "Ta in a cycle": [0, 0.044, 0.2, 4.2, 11, 18], "Al in a cycle": [0, 0.0089, 13, 33, 95], "Ta from the precursor alone, with no sink for its carbon": [0, 0, 0.019, 0.0088, 0.028, 0.98], "the same if its residues can form solids": [0, 0, 0.019, 0.0088, 0.028, 0.17, 1.2], "Ta from the precursor alone, if its residues can form solids, and its carbon graphite, with no barrier": [0, 0, 0.03, 0.0088, 0.029, 0.24, 1.5], "atoms from Al(N(CH3)2)3 alone, in one dose after a long exposure of the clean face": [0, 0, 0, 0, 0, 0, 49], "atoms a nm² in a cycle with longer doses of Ta(CH3)3Cl2": {"250 °C": {"times as long": [1, 10, 100], "Ta": [0.2, 0.66, 5.4], "Al": [3.7]}, "275 °C": {"times as long": [1, 10, 100], "Ta": [1.1, 5.6, 19], "Al": [3.4, 6.9, 37]}}, "still_changing_in_the_last_cycle": "150 and 200 to 225 °C", "earlier_cycles_that_did_grow_where_the_last_doesn't,_if_ten_or_more": {"175 °C": 17, "200 °C": 12}, "C left in broken ligands by its first dose": [0.018, 0, 0, 0.009], "at_225_°C_where_the_cycles_give_no_growth": {"left_on_each_nm2": {"CH3N*": 6.9, "N*": 4.3, "NH*": 4.3}, "most_limiting_step": "None was confirmed. Making CH2N* → CH2* + N* ten times faster both ways raises the growth a few cycles later from 0.1 to 0.23, the most of 29 tried that pile up no residue, but that gain fades. Over the last 20 of 200 more cycles the mean growth is 0.035 with that haste, and 0.027 without. No other step was followed so long."}}, "r²SCAN+rVV10": {"outcomes": {"50 to 75 °C": "no growth of Al3Ta", "100 °C": "no growth of Al3Ta, with solid AlN favoured", "125 to 200 °C": "no growth of Al3Ta, with solid TaC favoured", "225 to 300 °C": "no growth of Al3Ta, with solid AlN favoured", "325 to 350 °C": "growth, with solid AlN favoured; the co-reactant by itself, from the clean face, goes on depositing its own metal", "375 to 475 °C": "the cycles deposit an excess of the co-reactant's metal, off the film's composition, with solid AlN favoured; a dose converts or removes nearly all of the main solid within reach, so the amounts may depend on that assumed depth; the co-reactant by itself, from the clean face, goes on depositing its own metal", "500 to 525 °C": "the cycles deposit an excess of the co-reactant's metal, off the film's composition; a dose converts or removes nearly all of the main solid within reach, so the amounts may depend on that assumed depth; the co-reactant by itself, from the clean face, goes on depositing its own metal", "550 to 650 °C": "the equations couldn't be integrated"}, "°C": [100, 150, 200, 250, 300, 350, 400], "Ta in a cycle": [0, 0, 0.014, 0.051, 0.044, 2.0, 7.8], "Al in a cycle": [0, 0, 0.069, 0.76, 6.1, 100], "Ta from the precursor alone, with no sink for its carbon": [0, 0, 0.007, 0.024, 0.011, 0.0085, 0.026], "Ta from the precursor alone, if its residues can form solids, and its carbon graphite, with no barrier": [0, 0, 0.024, 0.014, 0.0086, 0.029], "atoms from Al(N(CH3)2)3 alone, in one dose after a long exposure of the clean face": [0, 0, 0, 0.029, 0, 5.2, 45], "still_changing_in_the_last_cycle": "200 to 225 and 300 °C", "earlier_cycles_that_did_grow_where_the_last_doesn't,_if_ten_or_more": {"200 °C": 17, "275 °C": 25, "300 °C": 27}, "C left in broken ligands by its first dose": [0.012, 0, 0, 0], "at_300_°C_where_the_cycles_give_no_growth": {"left_on_each_nm2": {"Al*": 14, "NH*": 8.2, "CH3N*": 5.8, "N*": 2.8}, "most_limiting_step": "HCN* → HCN(g), in the dose and purge of Al(N(CH3)2)3. Its barrier on the bare face is 1.38 eV. Made ten times faster both ways, it raises the growth a few cycles later from 0.044 to 0.57, the most of 40 tried that pile up no residue. Over the last 20 of 200 more cycles the mean growth is 0.51 with that haste, and 0.06 without."}}, "optB88-vdW": {"outcomes": {"50 °C": "no growth of Al3Ta", "75 °C": "no growth of Al3Ta, with solid AlN favoured", "100 to 200 °C": "no growth of Al3Ta, with solid TaC favoured", "225 to 250 °C": "no growth of Al3Ta, with solid AlN favoured", "275 to 325 °C": "self-limited growth, off the film's composition, with solid AlN favoured", "350 to 425 °C": "self-limited growth, with solid TaN favoured; a dose converts or removes nearly all of the main solid within reach, so the amounts may depend on that assumed depth", "450 to 475 °C": "the cycles deposit an excess of the co-reactant's metal, off the film's composition, with solid TaN favoured; a dose converts or removes nearly all of the main solid within reach, so the amounts may depend on that assumed depth; the co-reactant by itself, from the clean face, goes on depositing its own metal", "500 to 575 °C": "the cycles deposit an excess of the co-reactant's metal, off the film's composition; a dose converts or removes nearly all of the main solid within reach, so the amounts may depend on that assumed depth; the co-reactant by itself, from the clean face, goes on depositing its own metal", "600 to 650 °C": "the equations couldn't be integrated"}, "°C": [100, 150, 200, 250, 300, 350, 400], "Ta in a cycle": [0.016, 0.051, 0.084, 2.4, 17, 23], "Al in a cycle": [-0.022, 0, 0.027, 0.051, 50, 68], "Ta from the precursor alone, with no sink for its carbon": [0, 0, 0.021, 0.021, 0.053, 0.17, 0.57], "Ta from the precursor alone, if its residues can form solids, and its carbon graphite, with no barrier": [0, 0, 0.02, 0.021, 0.053, 0.18, 0.58], "atoms a nm² in a cycle with longer doses of Ta(CH3)3Cl2": {"275 °C": {"times as long": [1, 10, 100], "Ta": [3.6, 4.5], "Al": [0.22, 1.9, 0.36]}, "400 °C": {"times as long": [1, 10], "Ta": [23, 28], "Al": [68, 83]}}, "still_changing_in_the_last_cycle": "150 and 200 to 250 °C", "earlier_cycles_that_did_grow_where_the_last_doesn't,_if_ten_or_more": {"150 °C": 63, "175 °C": 20, "225 °C": 66, "250 °C": 61}, "where_the_layer_swings_from_cycle_to_cycle_so_that_the_last_ones'_mean_is_given": "275 °C", "C left in broken ligands by its first dose": [0.011, 0.01, 0.0088], "at_250_°C_where_the_cycles_give_no_growth": {"left_on_each_nm2": {"N*": 8.4, "CH3N*": 7.0, "NH*": 2.9, "H*": 0.066}, "most_limiting_step": "2 H* → H2*, in the dose and purge of Al(N(CH3)2)3. Its barrier on the bare face is 0.86 eV. Made ten times faster both ways, it raises the growth a few cycles later from 0.086 to 0.21, the most of 33 tried that pile up no residue. Over the last 20 of 200 more cycles the mean growth is 0.22 with that haste, and 0.085 without."}}, "RPBE": {"outcomes": {"50 °C": "no growth of Al3Ta", "75 to 100 °C": "no growth of Al3Ta, with solid AlN favoured", "125 °C": "no growth of Al3Ta, with solid TaC favoured", "150 to 250 °C": "no growth of Al3Ta", "275 to 325 °C": "no growth of Al3Ta; the co-reactant by itself, from the clean face, goes on depositing its own metal", "350 to 650 °C": "the cycles deposit an excess of the co-reactant's metal; the co-reactant by itself, from the clean face, goes on depositing its own metal"}, "°C": [100, 150, 200, 250, 300, 350, 400], "Ta in a cycle": [0, 0, 0, 0, 0, 0, 0], "Al in a cycle": [0, 0, 0, 0, 0.49, 4.0], "Ta from the precursor alone, with no sink for its carbon": [0, 0, 0, 0, 0, 0, 0], "Ta from the precursor alone, if its residues can form solids, and its carbon graphite, with no barrier": [0, 0, 0, 0, 0, 0, 0], "atoms from Al(N(CH3)2)3 alone, in one dose after a long exposure of the clean face": [0, 0, 0, 0.0092, 0.48, 4.0], "C left in broken ligands by its first dose": [0, 0, 0, 0, 0, 0, 0], "at_325_°C_where_the_cycles_give_no_growth": {"left_on_each_nm2": {"Al*": 15}, "most_limiting_step": "Ta(CH3)3Cl2* → Ta(CH3)3Cl* + Cl*, in the dose and purge of Ta(CH3)3Cl2. Its barrier on the bare face is 0.60 eV. Made ten times faster both ways, it raises the growth a few cycles later from 2.1e-07 to 2.1e-06, the most of 64 tried that pile up no residue. Over the last 20 of 200 more cycles the mean growth is 2.1e-06 with that haste, and 2.1e-07 without."}}, "rev-vdW-DF2, if every adsorbate crowds every other": {"50 °C": "no growth of Al3Ta", "75 °C": "no growth of Al3Ta, with solid AlN favoured", "100 to 225 °C": "no growth of Al3Ta, with solid TaC favoured", "250 °C": "no growth of Al3Ta, with solid AlN favoured", "275 to 300 °C": "self-limited growth, off the film's composition, with solid AlN favoured", "325 to 350 °C": "self-limited growth, with solid AlN favoured", "375 to 400 °C": "growth, with solid AlN favoured; the deposit rises steeply with a longer dose of Ta(CH3)3Cl2, to several layers", "425 °C": "growth; a dose converts or removes nearly all of the main solid within reach, so the amounts may depend on that assumed depth; the deposit rises steeply with a longer dose of Ta(CH3)3Cl2, to several layers", "450 °C": "growth; a dose converts or removes nearly all of the main solid within reach, so the amounts may depend on that assumed depth; the deposit rises steeply with a longer dose of Ta(CH3)3Cl2, to several layers; the precursor by itself deposits more if its residues can form TaC", "475 °C": "unlimited growth; a dose converts or removes nearly all of the main solid within reach, so the amounts may depend on that assumed depth; the precursor by itself deposits more if its residues can form TaC", "500 °C": "unlimited growth", "525 to 600 °C": "unlimited growth, off the film's composition; the co-reactant by itself, from the clean face, goes on depositing its own metal", "625 to 650 °C": "unlimited growth, off the film's composition; the co-reactant by itself, from the clean face, goes on depositing its own metal; the precursor by itself deposits more if its residues can form TaC"}, "rev-vdW-DF2, if a metal atom can join or leave the film with one halogen, as at a kink": {"50 °C": "no growth of Al3Ta", "75 °C": "no growth of Al3Ta, with solid AlN favoured", "100 to 200 °C": "no growth of Al3Ta, with solid TaC favoured", "225 to 250 °C": "no growth of Al3Ta, with solid AlN favoured", "275 to 375 °C": "self-limited growth, with solid AlN favoured", "400 °C": "the cycles deposit an excess of the co-reactant's metal, off the film's composition, with solid AlN favoured; the co-reactant by itself, from the clean face, goes on depositing its own metal", "425 °C": "the cycles deposit an excess of the co-reactant's metal, off the film's composition, with solid AlN favoured; a dose converts or removes nearly all of the main solid within reach, so the amounts may depend on that assumed depth; the co-reactant by itself, from the clean face, goes on depositing its own metal", "450 to 475 °C": "the cycles deposit an excess of the co-reactant's metal, off the film's composition; a dose converts or removes nearly all of the main solid within reach, so the amounts may depend on that assumed depth; the co-reactant by itself, from the clean face, goes on depositing its own metal", "500 to 600 °C": "unlimited growth, off the film's composition; a dose converts or removes nearly all of the main solid within reach, so the amounts may depend on that assumed depth; the co-reactant by itself, from the clean face, goes on depositing its own metal", "625 to 650 °C": "unlimited growth, off the film's composition; a dose converts or removes nearly all of the main solid within reach, so the amounts may depend on that assumed depth; the co-reactant by itself, from the clean face, goes on depositing its own metal; the precursor by itself deposits more if its residues can form TaC"}}, "one_simulated_cycle": {"about": "Cycle 10 of rev-vdW-DF2's simulation at 325 °C, on each nm². Only the largest amounts are given.", "doses": [{"dose": "Ta(CH3)3Cl2", "gases_given_off_less_taken_up": {"C2H4(g)": 10, "H2(g)": 8.9, "Ta(CH3)3Cl2(g)": -7.9, "AlCl3(g)": 3.7, "AlHCl2(g)": 1.5, "CH4(g)": 1.4, "HCN(g)": 0.9}, "left_after_its_purge": {"N*": 6.8, "NH*": 2.3, "Cl*": 1.1, "Al*": 0.12, "CH3N*": 0.062}, "change_in_solids": {"Ta2Al(s)": 3.8, "Al3Ta(s)": 0.33, "Al(s)": -0.034}}, {"dose": "Al(N(CH3)2)3", "gases_given_off_less_taken_up": {"CH3NCH2(g)": 10000, "AlH(N(CH3)2)2(g)": 10000, "[Al(N(CH3)2)3]2(g)": -4900, "Al(N(CH3)2)3(g)": -290, "HN(CH3)2(g)": 50, "HCN(g)": 14, "H2(g)": 12}, "left_after_its_purge": {"Al*": 11, "N*": 6.3, "NH*": 3.2, "CH3N*": 1.2, "CH3*": 0.067, "H*": 0.057}, "change_in_solids": {"Al3Ta(s)": 7.6, "Ta2Al(s)": -3.8, "Al(s)": 0.11}}, {"dose": "H2", "gases_given_off_less_taken_up": {"H2(g)": 1.8, "HCN(g)": 0.64, "C2H4(g)": 0.31, "CH4(g)": 0.026, "N2(g)": 0.025, "AlH2(CH3)(g)": 0.011}, "left_after_its_purge": {"Al*": 11, "N*": 8.5, "NH*": 1.6}, "change_in_solids": {}}]}, "simulated_window_up_to_400_°C": {"rev-vdW-DF2": "none", "r²SCAN+rVV10": "none", "optB88-vdW": "none", "RPBE": "none", "agreement": "No functional has one.", "rev-vdW-DF2, if every adsorbate crowds every other": "none", "rev-vdW-DF2, if a metal atom can join or leave the film with one halogen, as at a kink": "none", "self-limited growth, without the window's other conditions": {"rev-vdW-DF2": "250 to 375 °C", "r²SCAN+rVV10": "none", "optB88-vdW": "275 to 400 °C", "RPBE": "none"}}}